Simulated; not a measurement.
{"formula": "C12H22Er2O23", "space_group": "P1", "property": "electric field gradients and quadrupole couplings", "method": {"name": "r²SCAN+rVV10", "program": "our DFT code", "known_error": "In our tests on 74 crystals, 83 quadrupole couplings of various elements lay typically 10% from the measured ones, and within 25% four times in five, though small ones can be far off."}, "notes": ["The gradients are for atoms at rest. Vzz is the tensor's principal value of largest size. A coupling is the size of eQVzz/h, for the isotope's tabulated quadrupole moment Q (Stone, IAEA, INDC(NDS)-0833, 2021). A site's number counts its element's sites in the structure's order.", "Our tests had no ²H. Where water or a CH₃, NH₃ or NH₄ group turns, a measured coupling is an average, and can be far smaller.", "Any hyperfine field from the 4f moments of Er is left out.", "The remaining notes are on the crystal's structure and ground state.", "Er is calculated as trivalent, with its 4f electrons held in the core, so their moment and levels are left out. Its PAW file is pslibrary's, regenerated with an added f projector that was set by agreement with VASP.", "The gap in r²SCAN+rVV10 is usually too narrow, but the 4f levels that are left out, above all Pr's and Tb's, can really lie inside a wide gap, and make the real one narrower still."], "caution": "Some of these results are doubtful; see the notes after them.", "values": {"sites": {"Er1": {"Vzz_1e21_V_per_m2": null}, "Er2": {"Vzz_1e21_V_per_m2": null}, "H1": {"Vzz_1e21_V_per_m2": 3.35, "asymmetry": 0.1, "isotope": "2H", "quadrupole_coupling_size_MHz": 0.232, "highest_NQR_line_MHz": 0.18}, "H2": {"Vzz_1e21_V_per_m2": 3.77, "asymmetry": 0.11, "isotope": "2H", "quadrupole_coupling_size_MHz": 0.26, "highest_NQR_line_MHz": 0.203}, "H3": {"Vzz_1e21_V_per_m2": 3.14, "asymmetry": 0.17, "isotope": "2H", "quadrupole_coupling_size_MHz": 0.217, "highest_NQR_line_MHz": 0.172}, "H4": {"Vzz_1e21_V_per_m2": 3.37, "asymmetry": 0.17, "isotope": "2H", "quadrupole_coupling_size_MHz": 0.233, "highest_NQR_line_MHz": 0.185}, "H5": {"Vzz_1e21_V_per_m2": 3.36, "asymmetry": 0.1, "isotope": "2H", "quadrupole_coupling_size_MHz": 0.232, "highest_NQR_line_MHz": 0.18}, "H6": {"Vzz_1e21_V_per_m2": 2.62, "asymmetry": 0.2, "isotope": "2H", "quadrupole_coupling_size_MHz": 0.181, "highest_NQR_line_MHz": 0.145}, "H7": {"Vzz_1e21_V_per_m2": 3.73, "asymmetry": 0.09, "isotope": "2H", "quadrupole_coupling_size_MHz": 0.258, "highest_NQR_line_MHz": 0.199}, "H8": {"Vzz_1e21_V_per_m2": 3.49, "asymmetry": 0.11, "isotope": "2H", "quadrupole_coupling_size_MHz": 0.241, "highest_NQR_line_MHz": 0.188}, "H9": {"Vzz_1e21_V_per_m2": 2.56, "asymmetry": 0.05, "isotope": "2H", "quadrupole_coupling_size_MHz": 0.177, "highest_NQR_line_MHz": 0.135}, "H10": {"Vzz_1e21_V_per_m2": 2.63, "asymmetry": 0.06, "isotope": "2H", "quadrupole_coupling_size_MHz": 0.182, "highest_NQR_line_MHz": 0.139}, "H11": {"Vzz_1e21_V_per_m2": 2.62, "asymmetry": 0.07, "isotope": "2H", "quadrupole_coupling_size_MHz": 0.181, "highest_NQR_line_MHz": 0.139}, "H12": {"Vzz_1e21_V_per_m2": 2.64, "asymmetry": 0.07, "isotope": "2H", "quadrupole_coupling_size_MHz": 0.182, "highest_NQR_line_MHz": 0.14}, "H13": {"Vzz_1e21_V_per_m2": 2.64, "asymmetry": 0.07, "isotope": "2H", "quadrupole_coupling_size_MHz": 0.183, "highest_NQR_line_MHz": 0.14}, "H14": {"Vzz_1e21_V_per_m2": 3.25, "asymmetry": 0.14, "isotope": "2H", "quadrupole_coupling_size_MHz": 0.225, "highest_NQR_line_MHz": 0.177}, "H15": {"Vzz_1e21_V_per_m2": 3.52, "asymmetry": 0.11, "isotope": "2H", "quadrupole_coupling_size_MHz": 0.243, "highest_NQR_line_MHz": 0.189}, "H16": {"Vzz_1e21_V_per_m2": 2.56, "asymmetry": 0.06, "isotope": "2H", "quadrupole_coupling_size_MHz": 0.177, "highest_NQR_line_MHz": 0.135}, "H17": {"Vzz_1e21_V_per_m2": 2.46, "asymmetry": 0.2, "isotope": "2H", "quadrupole_coupling_size_MHz": 0.17, "highest_NQR_line_MHz": 0.136}, "H18": {"Vzz_1e21_V_per_m2": 3.29, "asymmetry": 0.18, "isotope": "2H", "quadrupole_coupling_size_MHz": 0.228, "highest_NQR_line_MHz": 0.181}, "H19": {"Vzz_1e21_V_per_m2": 3.02, "asymmetry": 0.12, "isotope": "2H", "quadrupole_coupling_size_MHz": 0.209, "highest_NQR_line_MHz": 0.163}, "H20": {"Vzz_1e21_V_per_m2": 3.58, "asymmetry": 0.13, "isotope": "2H", "quadrupole_coupling_size_MHz": 0.247, "highest_NQR_line_MHz": 0.193}, "H21": {"Vzz_1e21_V_per_m2": 3.37, "asymmetry": 0.11, "isotope": "2H", "quadrupole_coupling_size_MHz": 0.233, "highest_NQR_line_MHz": 0.181}, "H22": {"Vzz_1e21_V_per_m2": 2.5, "asymmetry": 0.21, "isotope": "2H", "quadrupole_coupling_size_MHz": 0.173, "highest_NQR_line_MHz": 0.139}, "C1": {"Vzz_1e21_V_per_m2": 4.14, "asymmetry": 0.48}, "C2": {"Vzz_1e21_V_per_m2": 4.12, "asymmetry": 0.42}, "C3": {"Vzz_1e21_V_per_m2": 3.37, "asymmetry": 0.48}, "C4": {"Vzz_1e21_V_per_m2": 3.32, "asymmetry": 0.47}, "C5": {"Vzz_1e21_V_per_m2": 3.42, "asymmetry": 0.39}, "C6": {"Vzz_1e21_V_per_m2": 3.91, "asymmetry": 0.35}, "C7": {"Vzz_1e21_V_per_m2": 3.91, "asymmetry": 0.35}, "C8": {"Vzz_1e21_V_per_m2": 3.22, "asymmetry": 0.38}, "C9": {"Vzz_1e21_V_per_m2": 3.3, "asymmetry": 0.33}, "C10": {"Vzz_1e21_V_per_m2": 3.28, "asymmetry": 0.42}, "C11": {"Vzz_1e21_V_per_m2": 4.16, "asymmetry": 0.39}, "C12": {"Vzz_1e21_V_per_m2": 4.2, "asymmetry": 0.47}, "O1": {"Vzz_1e21_V_per_m2": -10.3, "asymmetry": 0.91, "Vzz_axis": "at 90° to its shortest bond (to C)", "isotope": "17O", "quadrupole_coupling_size_MHz": 6.39, "highest_NQR_line_MHz": 1.71}, "O2": {"Vzz_1e21_V_per_m2": -10.3, "asymmetry": 0.88, "Vzz_axis": "at 90° to its shortest bond (to C)", "isotope": "17O", "quadrupole_coupling_size_MHz": 6.39, "highest_NQR_line_MHz": 1.72}, "O3": {"Vzz_1e21_V_per_m2": -12.0, "asymmetry": 0.61, "Vzz_axis": "at 87° to its shortest bond (to C)", "isotope": "17O", "quadrupole_coupling_size_MHz": 7.43, "highest_NQR_line_MHz": 2.1}, "O4": {"Vzz_1e21_V_per_m2": -16.2, "asymmetry": 0.9, "Vzz_axis": "at 86° to the line to its nearest atom, an H", "isotope": "17O", "quadrupole_coupling_size_MHz": 10.0, "highest_NQR_line_MHz": 2.69}, "O5": {"Vzz_1e21_V_per_m2": -12.2, "asymmetry": 0.61, "Vzz_axis": "at 86° to its shortest bond (to C)", "isotope": "17O", "quadrupole_coupling_size_MHz": 7.56, "highest_NQR_line_MHz": 2.13}, "O6": {"Vzz_1e21_V_per_m2": -12.3, "asymmetry": 0.93, "Vzz_axis": "at 89° to the line to its nearest atom, an H", "isotope": "17O", "quadrupole_coupling_size_MHz": 7.62, "highest_NQR_line_MHz": 2.04}, "O7": {"Vzz_1e21_V_per_m2": -13.8, "asymmetry": 0.8, "Vzz_axis": "at 87° to the line to its nearest atom, an H", "isotope": "17O", "quadrupole_coupling_size_MHz": 8.57, "highest_NQR_line_MHz": 2.34}, "O8": {"Vzz_1e21_V_per_m2": -11.5, "asymmetry": 0.63, "Vzz_axis": "at 87° to its shortest bond (to C)", "isotope": "17O", "quadrupole_coupling_size_MHz": 7.11, "highest_NQR_line_MHz": 2.0}, "O9": {"Vzz_1e21_V_per_m2": -12.3, "asymmetry": 0.64, "Vzz_axis": "along b", "isotope": "17O", "quadrupole_coupling_size_MHz": 7.6, "highest_NQR_line_MHz": 2.13}, "O10": {"Vzz_1e21_V_per_m2": 15.1, "asymmetry": 0.91, "Vzz_axis": "at 54° to the line to its nearest atom, an H", "isotope": "17O", "quadrupole_coupling_size_MHz": 9.37, "highest_NQR_line_MHz": 2.52}, "O11": {"Vzz_1e21_V_per_m2": -16.3, "asymmetry": 0.95, "Vzz_axis": "at 88° to the line to its nearest atom, an H", "isotope": "17O", "quadrupole_coupling_size_MHz": 10.1, "highest_NQR_line_MHz": 2.69}, "O12": {"Vzz_1e21_V_per_m2": -11.5, "asymmetry": 0.69, "Vzz_axis": "at 88° to its shortest bond (to C)", "isotope": "17O", "quadrupole_coupling_size_MHz": 7.13, "highest_NQR_line_MHz": 1.99}, "O13": {"Vzz_1e21_V_per_m2": -11.8, "asymmetry": 0.61, "Vzz_axis": "at 88° to its shortest bond (to C)", "isotope": "17O", "quadrupole_coupling_size_MHz": 7.32, "highest_NQR_line_MHz": 2.07}, "O14": {"Vzz_1e21_V_per_m2": -16.1, "asymmetry": 0.94, "Vzz_axis": "at 89° to the line to its nearest atom, an H", "isotope": "17O", "quadrupole_coupling_size_MHz": 9.98, "highest_NQR_line_MHz": 2.66}, "O15": {"Vzz_1e21_V_per_m2": 15.2, "asymmetry": 0.86, "Vzz_axis": "at 53° to the line to its nearest atom, an H", "isotope": "17O", "quadrupole_coupling_size_MHz": 9.43, "highest_NQR_line_MHz": 2.55}, "O16": {"Vzz_1e21_V_per_m2": -12.3, "asymmetry": 0.63, "Vzz_axis": "along b", "isotope": "17O", "quadrupole_coupling_size_MHz": 7.64, "highest_NQR_line_MHz": 2.15}, "O17": {"Vzz_1e21_V_per_m2": -10.9, "asymmetry": 0.74, "Vzz_axis": "at 87° to its shortest bond (to C)", "isotope": "17O", "quadrupole_coupling_size_MHz": 6.75, "highest_NQR_line_MHz": 1.87}, "O18": {"Vzz_1e21_V_per_m2": -13.7, "asymmetry": 0.74, "Vzz_axis": "at 87° to the line to its nearest atom, an H", "isotope": "17O", "quadrupole_coupling_size_MHz": 8.45, "highest_NQR_line_MHz": 2.33}, "O19": {"Vzz_1e21_V_per_m2": -11.5, "asymmetry": 0.95, "Vzz_axis": "at 90° to the line to its nearest atom, an H", "isotope": "17O", "quadrupole_coupling_size_MHz": 7.12, "highest_NQR_line_MHz": 1.9}, "O20": {"Vzz_1e21_V_per_m2": -12.3, "asymmetry": 0.59, "Vzz_axis": "at 86° to its shortest bond (to C)", "isotope": "17O", "quadrupole_coupling_size_MHz": 7.6, "highest_NQR_line_MHz": 2.15}, "O21": {"Vzz_1e21_V_per_m2": 15.5, "asymmetry": 0.99, "isotope": "17O", "quadrupole_coupling_size_MHz": 9.59, "highest_NQR_line_MHz": 2.54}, "O22": {"Vzz_1e21_V_per_m2": -12.2, "asymmetry": 0.48, "Vzz_axis": "at 87° to its shortest bond (to C)", "isotope": "17O", "quadrupole_coupling_size_MHz": 7.54, "highest_NQR_line_MHz": 2.17}, "O23": {"Vzz_1e21_V_per_m2": -11.9, "asymmetry": 0.83, "Vzz_axis": "at 88° to the line to its nearest atom, an H", "isotope": "17O", "quadrupole_coupling_size_MHz": 7.38, "highest_NQR_line_MHz": 2.01}}}, "structure": {"cell": {"a": 5.925, "b": 7.285, "c": 12.824, "alpha": 102.27, "beta": 101, "gamma": 91.17}, "sites": [["Er", "1a", 0.0026, 0.005, -0.0035], ["Er", "1a", 0.0387, 0.6332, 0.3601], ["H", "1a", -0.0712, 0.4041, 0.7618], ["H", "1a", 0.218, 0.663, 0.8968], ["H", "1a", 0.1688, 0.0529, 0.4369], ["H", "1a", 0.1973, 0.0479, 0.7483], ["H", "1a", 0.2951, 0.1766, 0.6148], ["H", "1a", 0.2193, 0.822, 0.1622], ["H", "1a", 0.2882, 0.351, 0.5554], ["H", "1a", 0.4141, 0.8339, 0.9518], ["H", "1a", 0.3737, 0.7743, 0.7452], ["H", "1a", 0.5014, 0.1045, 0.4125], ["H", "1a", 0.5263, 0.1453, 0.2395], ["H", "1a", 0.5248, 0.5843, 0.1156], ["H", "1a", 0.5731, 0.4307, 0.94], ["H", "1a", 0.6182, 0.5122, 0.3996], ["H", "1a", 0.7371, 0.213, 0.6157], ["H", "1a", 0.659, 0.7008, 0.6304], ["H", "1a", 0.8321, 0.3252, 0.191], ["H", "1a", 0.8045, 0.9275, 0.5665], ["H", "1a", 0.9657, 0.288, 0.5942], ["H", "1a", 0.7719, 0.4328, 0.4943], ["H", "1a", 0.8771, 0.5846, 0.8387], ["H", "1a", 0.922, 0.3682, 0.9284], ["C", "1a", 0.1749, 0.2043, 0.2474], ["C", "1a", 0.2223, 0.7554, 0.5787], ["C", "1a", 0.3676, 0.0684, 0.2421], ["C", "1a", 0.3855, 0.8547, 0.683], ["C", "1a", 0.4014, 0.9945, 0.3474], ["C", "1a", 0.5152, 0.1911, 0.0052], ["C", "1a", 0.5335, 0.8162, 0.3432], ["C", "1a", 0.6323, 0.8485, 0.6641], ["C", "1a", 0.66, 0.3662, 0.0053], ["C", "1a", 0.6855, 0.5134, 0.1135], ["C", "1a", 0.7959, 0.9046, 0.774], ["C", "1a", 0.8779, 0.6547, 0.1135], ["O", "1a", -0.0012, 0.1629, 0.1709], ["O", "1a", 0.056, 0.6686, 0.188], ["O", "1a", 0.0527, 0.837, 0.5377], ["O", "1a", 0.1851, 0.9558, 0.3728], ["O", "1a", 0.1954, 0.3432, 0.3249], ["O", "1a", 0.2163, 0.2288, 0.554], ["O", "1a", 0.2521, 0.7985, 0.9178], ["O", "1a", 0.2652, 0.5934, 0.5318], ["O", "1a", 0.3071, 0.2086, 0.0091], ["O", "1a", 0.3082, 0.9261, 0.1452], ["O", "1a", 0.3401, 0.0449, 0.72], ["O", "1a", 0.4269, 0.6724, 0.3541], ["O", "1a", 0.6165, 0.0408, 0.0009], ["O", "1a", 0.6598, 0.9615, 0.5901], ["O", "1a", 0.7399, 0.4381, 0.2076], ["O", "1a", 0.7385, 0.8243, 0.3319], ["O", "1a", 0.7742, 0.8034, 0.8409], ["O", "1a", 0.772, 0.4709, 0.4258], ["O", "1a", 0.8216, 0.3307, 0.6171], ["O", "1a", 0.8551, 0.7421, 0.0391], ["O", "1a", 0.8785, 0.3104, 0.9867], ["O", "1a", 0.9401, 0.0435, 0.799], ["O", "1a", 0.9713, 0.4752, 0.8377]], "relaxed_in": "r²SCAN+rVV10", "starting_structure": "a measured one from the Crystallography Open Database"}, "ground_state": {"method": "r²SCAN+rVV10", "program": "our DFT code", "energy_above_hull_meV_per_atom": 96, "magnetic_order_without_4f_moments": "none"}, "notes_on_the_results": {"notes": ["In 10²¹ V/m², Vzz comes out as +13.2 (asymmetry 0.34) at Er1 and +9.73 (asymmetry 0.43) at Er2. That isn't given as a value, since the 4f electrons are frozen as a round shell, which leaves out their own gradient.", "By Löwdin's projections, O11's p orbital along the axis of Vzz holds 1.90 electrons, and the two across it 1.50 each on average; O14's p orbital along the axis of Vzz holds 1.90 electrons, and the two across it 1.50 each on average; O4's p orbital along the axis of Vzz holds 1.90 electrons, and the two across it 1.49 each on average. These counts move charge from anions to cations, so they compare only between sites with like neighbours, and to about 0.03 electron. In our tests such counts followed large changes of a gradient, but not always those of about 10%.", "Where the asymmetry is near 1, Vzz's sign and axis say little."]}, "run_times": {"this_property": ["Our DFT code, r²SCAN+rVV10 single point with electric field gradients (59 atoms, 90 k-points): 66 s on 16 vCPUs (AMD EPYC).", "Our DFT code, r²SCAN+rVV10 single point (59 atoms, 90 k-points): 1.9 min on 16 vCPUs (AMD EPYC).", "Together these used 48 vCPU-minutes."]}}